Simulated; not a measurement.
{"formula": "KAg2PSeS3", "space_group": "Cm", "property": "elastic stiffness", "method": {"name": "r²SCAN, from the stresses under strains of about 1% with the atoms relaxed, at 0 K", "program": "dft", "known_error": "In our tests of r²SCAN on semiconductors and insulators without moments, the bulk modulus was typically 6% from the measured one (167 crystals), and the shear modulus 4%, mostly too high (57)."}, "notes": ["The constants are the independent ones, in Voigt's notation, with x along a and y in the plane of a and b.", "The first three moduli are a polycrystal's, as Hill's means of Reuss's and Voigt's bounds, and they give the sound speeds and the Debye temperature. The hydrostatic bulk modulus is a single crystal's, in the limit of zero pressure. The minimum conductivity is Cahill's estimate of what vibrations alone would carry in the same solid fully disordered, at high temperature, and isn't the crystal's.", "An elastically stable crystal can still have unstable vibrations.", "The remaining notes are on the crystal's structure and ground state.", "r²SCAN puts Cu's and Ag's filled d levels too high, so such a compound's gap is typically 0.6 to 1.1 eV too narrow, and can close."], "values": {"bulk_modulus_GPa": 39.4, "shear_modulus_GPa": 13.4, "young_modulus_GPa": 36.2, "poisson_ratio": 0.35, "elastically_stable": true, "elastic_constants_GPa": {"C11": 36.1, "C12": 31.0, "C13": 33.1, "C22": 80.1, "C23": 31.7, "C33": 81.7, "C44": 10.2, "C55": 17.1, "C66": 12.4, "C15": 0.1, "C25": 1.3, "C35": 0.4, "C46": -1.3}, "density_g_per_cm3": 4.07, "hydrostatic_bulk_modulus_GPa": 35.5, "bulk_modulus_bounds_GPa": [35.5, 43.3], "shear_modulus_bounds_GPa": [12.2, 14.7], "universal_anisotropy_index": 1.3, "bulk_over_shear_modulus": 2.93, "young_moduli_along_x_y_z_GPa": [17.8, 53.2, 51.1], "linear_compressibilities_along_x_y_z_per_TPa": [24.2, 2.56, 1.46], "longitudinal_sound_speed_km_per_s": 3.75, "transverse_sound_speed_km_per_s": 1.82, "mean_sound_speed_km_per_s": 2.04, "debye_temperature_K": 212, "minimum_lattice_thermal_conductivity_W_per_m_K": 0.5}, "structure": {"cell": {"a": 8.344, "b": 9.455, "c": 6.259, "beta": 130.37}, "sites": [["K", "2a", 0, 0, 0], ["Ag", "4b", -0.003, 0.2559, 0.4789], ["P", "2a", 0.4802, 0, 0.9673], ["Se", "2a", 0.8163, 0, 0.3566], ["S", "2a", 0.452, 0, 0.6159], ["S", "4b", 0.345, 0.1804, 0.9708]], "relaxed_in": "r²SCAN", "starting_structure": "a calculated one from the Open Quantum Materials Database"}, "ground_state": {"method": "r²SCAN", "program": "dft", "energy_above_hull_meV_per_atom": 4, "magnetic_order": "none"}, "run_times": {"this_property": ["r²SCAN relaxation in a fixed cell for the elastic constants, 9 runs (8 atoms, 105 k-points): from 5 s (3 steps) to 48 s (8 steps) on 16 vCPUs, summing to 3.6 min."]}}